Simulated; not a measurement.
{"formula": "V6CoIr", "space_group": "Pm-3", "property": "magnetic ground state among collinear orders", "method": {"name": "r²SCAN", "program": "dft", "known_error": "On metals of V to Ni other than oxides and halides in our tests, it told rightly whether a magnet has a net moment or is an antiferromagnet in 82 of 96, made strong magnets' net moments 14% too large on average, and gave moments to 13 of 22 that have no magnetic order. Its competing phases and elements may have used any of our builds. Put on one zero, their energies agreed within 0.13 meV per atom in nine of ten, but about one magnetic run in fifty ended in another state."}, "notes": ["The moments are spins alone, and a site's is that within a sphere whose radius is about 0.4 of its atom's shortest bond.", "The values with spin–orbit coupling rest on a further run, with no atom moved and the spins started along c. All the others leave it out.", "r²SCAN puts the magnetic metals Cr, Fe and Co too low in energy beside many of their compounds, so one that has been made can seem unstable, most of all where that element is among its competing phases.", "Plain r²SCAN's moments in the antiferromagnetic metals that we tested were about right where the measured ones are large, but 1 to 2 μB too high where those are about 2 μB or less. Plain r²SCAN also gives moments, small or large, to many metals that have no magnetic order."], "caution": "Some of these results are doubtful; see the notes after them.", "structure": {"cell": {"a": 4.695}, "sites": [["V", "6f", 0.246, 0, 0.5], ["Co", "1a", 0, 0, 0], ["Ir", "1b", 0.5, 0.5, 0.5]], "relaxed_in": "r²SCAN", "starting_structure": "a calculated one from the Materials Project"}, "values": {"magnetic_order": "antiferromagnetic", "kind_of_order_is_decided_in_this_method": true, "net_moment_μB_per_formula_unit": 0.0, "site_moments_μB": {"Co": [0.78, -0.78]}, "with_spin_orbit": {"sizes_of_spin_moments_μB": {"Co": 0.75}}, "without_it_on_the_same_k_points": {"sizes_of_spin_moments_μB": {"Co": 0.76}}, "list_of_orders": [{"order": "the ground state's order (spins opposed in 2/3 of the Co–Co pairs at 4.69 Å)", "energy_meV_per_magnetic_atom": -4.0}, {"order": "parallel spins (0.5 μB on Co)", "energy_meV_per_magnetic_atom": 0}, {"order": "spins opposed in all of the Co–Co pairs at 4.69 Å", "energy_meV_per_magnetic_atom": 0.0}, {"order": "no moments", "energy_meV_per_magnetic_atom": 2.3}]}, "ground_state": {"method": "r²SCAN", "program": "dft", "energy_above_hull_meV_per_atom": 13}, "notes_on_the_results": {"notes": ["By their coarse meshes of k-points, the list's energies can be several meV off.", "Spins are opposed in 2/3 of the Co–Co pairs at 4.70 Å and in 2/3 at 6.64 Å. The spins form alternating (110) layers, 3.3 Å apart. DFT often gives a metal weak moments that the real one lacks, so this one's may not be real.", "This is the lowest state found from 12 collinear starts. The list's distances and energies, per Co, are from rougher runs with fewer k-points, on the structure relaxed from parallel spins. With the two compared states relaxed and with the full k-points, this state lies 4.5 meV per Co below the state without moments."]}}